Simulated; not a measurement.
{"formula": "Sm2Mo4O15", "space_group": "P-1", "property": "elastic stiffness", "method": {"name": "r²SCAN, from the stresses under strains of about 1% with the atoms relaxed, at 0 K", "program": "our DFT code", "known_error": "In our tests of r²SCAN on semiconductors and insulators without moments, the bulk modulus was typically 6% from the measured one (167 crystals), and the shear modulus 4%, mostly too high (57)."}, "notes": ["The constants are the independent ones, in Voigt's notation, with x along a and y in the plane of a and b.", "The first three moduli are a polycrystal's, as Hill's means of Reuss's and Voigt's bounds, and they give the sound speeds and the Debye temperature. The hydrostatic bulk modulus is a single crystal's, in the limit of zero pressure. The minimum conductivity is Cahill's estimate of what vibrations alone would carry in the same solid fully disordered, at high temperature, and isn't the crystal's.", "An elastically stable crystal can still have unstable vibrations.", "With 4f held in the core, any softening from those electrons' order or their response to a strain is left out. In our tests on 19 such crystals of trivalent lanthanides, eight of them elements, the bulk modulus was typically 4% from the measured one.", "The remaining notes are on the crystal's structure and ground state.", "Sm is calculated as trivalent, with its 4f electrons held in the core, so their moment and levels are left out. Its PAW file is pslibrary's, regenerated with an added f projector that was set by agreement with VASP.", "Sm's empty 4f level may really lie below the conduction band, and narrow the gap.", "The gap in r²SCAN is usually too narrow, unless a real 4f level lies inside it."], "values": {"bulk_modulus_GPa": 62.3, "shear_modulus_GPa": 32.7, "young_modulus_GPa": 83.6, "poisson_ratio": 0.28, "elastically_stable": true, "elastic_constants_GPa": {"C11": 89.1, "C12": 39.3, "C13": 42.4, "C22": 111, "C23": 41.1, "C33": 124, "C44": 32.5, "C55": 29.0, "C66": 38.0, "C14": -0.6, "C15": 3.9, "C16": -5.5, "C24": 2.1, "C25": -0.3, "C26": -8.0, "C34": 1.8, "C35": -3.1, "C36": -1.2, "C45": -0.8, "C46": -3.2, "C56": -0.5}, "density_g_per_cm3": 4.74, "hydrostatic_bulk_modulus_GPa": 61.4, "bulk_modulus_bounds_GPa": [61.4, 63.3], "shear_modulus_bounds_GPa": [32.2, 33.3], "universal_anisotropy_index": 0.21, "bulk_over_shear_modulus": 1.9, "young_moduli_along_x_y_z_GPa": [66.9, 87.8, 97.4], "linear_compressibilities_along_x_y_z_per_TPa": [7.25, 5.17, 3.89], "longitudinal_sound_speed_km_per_s": 4.73, "transverse_sound_speed_km_per_s": 2.63, "mean_sound_speed_km_per_s": 2.93, "debye_temperature_K": 350, "minimum_lattice_thermal_conductivity_W_per_m_K": 0.9}, "structure": {"cell": {"a": 9.405, "b": 10.972, "c": 11.519, "alpha": 104.34, "beta": 109.47, "gamma": 108.92}, "sites": [["Sm", "2i", 0.2152, 0.5566, 0.5902], ["Sm", "2i", 0.2346, 0.7228, 0.1749], ["Sm", "2i", 0.3351, 0.1593, 0.7985], ["Mo", "2i", 0.0662, 0.3682, 0.2031], ["Mo", "2i", 0.0853, 0.8109, 0.447], ["Mo", "2i", 0.0895, 0.0328, 0.1818], ["Mo", "2i", 0.267, 0.4818, 0.9202], ["Mo", "2i", 0.4156, 0.2766, 0.5188], ["Mo", "2i", 0.4739, 0.0655, 0.1327], ["O", "1a", 0, 0, 0], ["O", "2i", 0.0296, 0.4339, 0.3419], ["O", "2i", 0.0343, 0.6596, 0.4878], ["O", "2i", 0.055, 0.4215, 0.8888], ["O", "2i", 0.0923, 0.0035, 0.8005], ["O", "2i", 0.1029, 0.1999, 0.6667], ["O", "2i", 0.1095, 0.8799, 0.1673], ["O", "2i", 0.119, 0.7126, 0.948], ["O", "2i", 0.1477, 0.245, 0.225], ["O", "2i", 0.1876, 0.9643, 0.5929], ["O", "2i", 0.2187, 0.509, 0.1998], ["O", "2i", 0.2259, 0.8078, 0.378], ["O", "2i", 0.2468, 0.1187, 0.3804], ["O", "2i", 0.2893, 0.5154, 0.784], ["O", "2i", 0.326, 0.1115, 0.1662], ["O", "2i", 0.3344, 0.3547, 0.9466], ["O", "2i", 0.3349, 0.7872, 0.7547], ["O", "2i", 0.3415, 0.4023, 0.548], ["O", "2i", 0.3844, 0.6437, 0.066], ["O", "2i", 0.4111, 0.0565, 0.9596], ["O", "2i", 0.4167, 0.6645, 0.5205], ["O", "2i", 0.452, 0.9261, 0.1944], ["O", "2i", 0.4744, 0.234, 0.6612]], "relaxed_in": "r²SCAN", "starting_structure": "a measured one from the Crystallography Open Database"}, "ground_state": {"method": "r²SCAN", "program": "our DFT code", "energy_above_hull_meV_per_atom": 0, "magnetic_order_without_4f_moments": "none"}, "run_times": {"this_property": ["Our DFT code, r²SCAN relaxation in a fixed cell for the elastic constants, 13 runs (63 atoms, 3×3×3 k-mesh): from 52 s (3 steps) to 5.4 min (7 steps) on 16 vCPUs (Intel Xeon), summing to 30 min."]}}